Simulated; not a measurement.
{"formula": "Ca6PdAu5", "space_group": "Cmmm", "property": "optical response and colour of a metal", "method": {"name": "r²SCAN", "program": "dft", "known_error": "In our tests on 21 metals, its reflectance near 633 nm missed the measured one by 4 percentage points in the median, but by 19 to 28 in copper, TiN and AuAl₂, and in an earlier test by 38 in VN."}, "notes": ["The spectrum is that of independent particles, without local fields or spin–orbit coupling. The free electrons' damping isn't calculated, but taken as 0.1 eV. The transitions between bands are smeared by 0.1 eV, and their lifetimes, which would smooth peaks and dips, are left out.", "A reflectance is a flat surface's at normal incidence, and the colour is that of its mirror reflection in daylight. They and ε are means over polarisations. The film is free-standing and has that mean ε, and the sunlight is AM1.5G. The sphere is far smaller than the wavelength, and a value for a range is a mean over photon energy. The dip is the lowest clear local minimum from 390 to 750 nm, and its place is only rough.", "r²SCAN puts the filled d bands of Au too high, so any transitions from them begin too low, in a true metal by some tenths of an eV.", "The lowest plasmon is taken as the first energy at which ε₁ rises through zero with an ε₂ under 2, or under 5 if that zero is sharp. The strongest peak of energy loss can lie far higher. Over 8 eV ε₁ often grazes zero, so the plasmon can be many eV wide, and another zero could have counted. Its energy hasn't been tested against measurement."], "structure": {"cell": {"a": 5.066, "b": 15.198, "c": 7.198}, "sites": [["Ca", "4k", 0, 0, 0.2485], ["Ca", "8n", 0, 0.3343, 0.2483], ["Pd", "2b", 0.5, 0, 0], ["Au", "2c", 0.5, 0, 0.5], ["Au", "4i", 0, 0.1634, 0], ["Au", "4j", 0, 0.1677, 0.5]], "relaxed_in": "r²SCAN", "starting_structure": "a calculated one from the Alexandria database"}, "values": {"unscreened_plasma_energy_of_free_electrons_eV": 6.1, "polarisation_of_plasmon_and_onset": "none, as they are those of the mean ε", "lowest_plasmon_eV": 10.72, "interband_onset_eV": null, "reflectance_percent": {"450 nm": 47, "550 nm": 56, "633 nm": 57, "650 nm": 61}, "permittivity_at_633_nm": {"ε1": -5.5, "ε2": 7.7}, "dip_in_reflectance": {"wavelength_nm": 600, "reflectance_percent": 52}, "interband_ε2": {"0.5 eV": 10, "0.75 eV": 3.1, "1 eV": 2.7, "1.25 eV": 5.4, "1.5 eV": 9.2, "2 eV": 7.4, "3 eV": 5.5, "5 eV": 5.9}, "plasmonic_quality_−ε1/ε2_at_633_nm": 0.71, "colour_CIELAB": {"L*": 79, "a*": -4, "b*": 7, "C*": 8}, "sunlight_absorbed_by_an_opaque_piece_percent": 32, "daylight_through_a_10_nm_film_percent": 44, "width_of_hyperbolic_range_eV": 0.0, "absorption_of_a_small_sphere_in_water_um2_per_um3": {"400 to 700 nm": 37, "700 to 1350 nm": 7.5}, "mean_interband_ε2_from_800_to_2500_nm": 5.1}, "ground_state": {"method": "r²SCAN", "program": "dft", "energy_above_hull_meV_per_atom": 38, "magnetic_order": "none"}, "notes_on_the_results": {"notes": ["The mean ε₁ first rises through zero at 4.14 eV, but with an ε₂ of 3.3 that is too damped to count as a plasmon. With such a loss a zero counts only if its width is under a fifth of its energy, and this one's width is 2.34 eV. The lowest zero that is sharp, or has little loss, is the plasmon at 10.72 eV.", "Up to 8 eV, the mean ε₂ of the transitions between bands has local peaks of 9.3 at 1.6 eV, 6.3 at 5.1 eV and 4.4 at 7.6 eV. It is already over 1 at 0.3 eV, the lowest energy that is looked at, so no onset is given. A clear window, in which it stays under 1 just above the plasmon, is looked for only where the plasmon lies under 5 eV.", "At 633 nm, depending on the polarisation, it reflects 54% along a, 54% along b and 63% along c, a contrast of 10 points by the unrounded values.", "Between 0.5 and 5 eV, a small sphere of it in water absorbs with its most prominent peak at 3.48 eV, where its cross-section for each volume is 72 μm² per μm³ and ε is −1.6 + 3.9i for the polarisation that absorbs most. The sphere's plasmon needs ε₁ near −3.5 and a small ε₂.", "From 4.05 eV to 4.23 eV, ε₁ is negative for one polarisation and positive for another, and that is the widest of several such stretches. But to count as hyperbolic it has to be larger in size than ε₂ in both, and no such range is 0.05 eV wide. Within that stretch it comes nearest at 4.16 eV, where ε is 0.24 + 3.2i along a, 0.23 + 3.2i along b and −0.26 + 3.3i along c."]}, "run_times": {"this_property": ["r²SCAN single point with independent-particle optics (12 atoms, 216 k-points, 108-point k-mesh for the optics, 201 bands, k·p interpolation between the k-points): 3.0 min on 4 vCPUs (AMD EPYC)."]}}